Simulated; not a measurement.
{"material": "amorphous Y₀.₇Zr₀.₃O₁.₆₅ on GaN", "family": "amorphous insulators on GaN and silicon carbide", "design": {"channel": "GaN", "host": "Y", "guest": "Zr", "share": 0.3, "nitrogen": 0}, "what": "one cell of amorphous Y₀.₇Zr₀.₃O₁.₆₅", "formula": "Y26Zr11O61", "method": "Quenched from the melt with the learned potential PET-MAD, which also gave the vibrations, and relaxed with its cell in r²SCAN (our DFT code). The gap with vibrations is from one snapshot, so its difference from the gap at rest is noisy. A gap is at Γ. It passes over one filled level for every 20 anions, and up to as many empty ones that are spread over fewer than ten atoms. The optical permittivity is from r²SCAN in VASP.", "check_against_measurements": {"summary": "Barriers for holes were compared with 18 photoemission values from three groups, mostly of simple oxides on GaN. A change of insulator within one group's values was 0.63 eV off, against 1.03 eV for predicting no change, but among the metal oxides alone it was hardly better than predicting no change. Barriers for electrons failed the same check (1.6 eV off, no better than no change), and oxynitrides, the interface's own dipole and the other properties are unchecked.", "properties": {"barrier for holes": {"bar": "missed, with an error in a change of 0.63 eV, where 0.5 was allowed and predicting no change gives 1.03", "least_change_taken_as_resolved": "0.65 eV"}}, "failed": {"barrier for electrons": "an error in a change of 1.63 eV, against a bar of 0.50 and 1.60 for predicting no change"}}, "known_limit": "Against 12 measured cases on GaN and SiC, ten of this method's conduction edges were within about 0.8 eV, as often high as low. MgO's was about 3 eV too low, and that of an oxide of Al and Ti 1.5 eV too high. So a change in the barrier for electrons between insulators was no better than predicting none.", "caveats": ["By our own rule, a cell is partly crystallised if its cations' strongest Bragg peak is over half a perfect crystal's. Glassy ones have 0.15 to 0.4 of it, and some lie between.", "The hybrid's gaps of these glasses can miss those of real films by about 2 eV either way. Silica's is 9.9 eV against a measured 8.9 (Afanas'ev and Stesmans, 2000), and MgO's barriers on GaN are 2.3 eV for holes and 0.1 for electrons, against a measured 1.2 and 2.8 (Supardan and colleagues, 2019)."], "quench_ps": 14.1, "partly_crystallised": false, "density_g_cm3": 4.947, "optical_permittivity_zz": 3.843, "gap_ev": {"r2scan": 4.43, "hse06": 5.469, "dielectric_dependent_pbe0": 6.312, "dielectric_dependent_pbe0_with_vibrations": 6.124}, "cations": {"Y": {"anions_around": 6.423, "median_bond_angstrom": 2.286}, "Zr": {"anions_around": 5.909, "median_bond_angstrom": 2.095}}, "largest_force_left_ev_angstrom": 0.046, "structure_from_learned_potential": {"lattice_angstrom": [[11.298, 0.0, 0.0], [0.0, 11.298, 0.0], [0.0, 0.0, 11.298]], "sites_fractional": [["O", 0.3103, 0.5286, 0.6698], ["Y", 0.638, 0.8191, 0.5449], ["Y", 0.7005, 0.688, 0.1807], ["Y", 0.8501, 0.4885, 0.9329], ["O", 0.3209, 0.9598, 0.4884], ["O", 0.4747, 0.6973, 0.5445], ["Zr", 0.129, 0.4795, 0.7213], ["Y", 0.5163, 0.5023, 0.0541], ["Y", 0.9368, 0.8557, 0.3936], ["Zr", 0.8674, 0.6503, 0.6421], ["O", 0.2254, 0.5106, 0.428], ["O", 0.6926, 0.2986, 0.3792], ["Y", 0.5353, 0.9242, 0.1859], ["Y", 0.3039, 0.7095, 0.1412], ["O", 0.1535, 0.6008, 0.8511], ["O", 0.6434, 0.8981, 0.3513], ["O", 0.6593, 0.367, 0.6777], ["O", 0.5742, 0.0556, 0.5301], ["Y", 0.8485, 0.9986, 0.7703], ["O", 0.4936, 0.1138, 0.3049], ["Y", 0.038, 0.1589, 0.3977], ["Y", 0.0037, 0.6527, 0.1912], ["O", 0.9864, 0.3664, 0.0093], ["O", 0.109, 0.8139, 0.2296], ["O", 0.8626, 0.7867, 0.2295], ["Zr", 0.833, 0.3263, 0.6435], ["O", 0.6873, 0.8926, 0.7386], ["O", 0.9759, 0.092, 0.1027], ["O", 0.6745, 0.8433, 0.058], ["Y", 0.1631, 0.926, 0.6436], ["O", 0.6404, 0.4941, 0.23], ["O", 0.5407, 0.1355, 0.8566], ["Zr", 0.0364, 0.7484, 0.8895], ["O", 0.3403, 0.5761, 0.0006], ["O", 0.6789, 0.647, 0.3964], ["O", 0.2532, 0.3214, 0.1147], ["Y", 0.5894, 0.1831, 0.684], ["O", 0.145, 0.3475, 0.5965], ["O", 0.5066, 0.4537, 0.4682], ["O", 0.9024, 0.529, 0.3094], ["Zr", 0.4153, 0.1043, 0.4665], ["Y", 0.2625, 0.6775, 0.5348], ["O", 0.9839, 0.6076, 0.0146], ["O", 0.0928, 0.3297, 0.3237], ["O", 0.5014, 0.5998, 0.8298], ["Y", 0.3278, 0.1455, 0.1585], ["O", 0.7825, 0.1545, 0.6675], ["O", 0.1704, 0.5561, 0.1792], ["Y", 0.148, 0.1926, 0.7306], ["O", 0.7846, 0.0663, 0.9452], ["O", 0.4806, 0.0628, 0.0618], ["Zr", 0.9208, 0.2045, 0.9786], ["O", 0.1791, 0.0583, 0.2801], ["O", 0.0888, 0.09, 0.5679], ["O", 0.0489, 0.5981, 0.5978], ["O", 0.0074, 0.8684, 0.754], ["O", 0.2027, 0.7927, 0.9759], ["O", 0.4452, 0.8187, 0.8941], ["Y", 0.7, 0.0922, 0.3672], ["O", 0.6929, 0.0872, 0.1688], ["O", 0.2441, 0.0761, 0.0041], ["O", 0.3356, 0.9079, 0.1857], ["O", 0.1193, 0.826, 0.4727], ["O", 0.9673, 0.8644, 0.0015], ["Y", 0.1236, 0.9568, 0.0835], ["Y", 0.5486, 0.5384, 0.651], ["Y", 0.387, 0.0077, 0.894], ["Zr", 0.2355, 0.8932, 0.3414], ["O", 0.3419, 0.2733, 0.3645], ["Y", 0.8285, 0.9554, 0.1093], ["Zr", 0.6278, 0.1708, 0.0127], ["O", 0.5052, 0.7093, 0.1756], ["Y", 0.4869, 0.6198, 0.3587], ["O", 0.4104, 0.2192, 0.6029], ["Y", 0.0255, 0.4522, 0.4544], ["O", 0.8276, 0.4979, 0.5455], ["Y", 0.5255, 0.3296, 0.2879], ["O", 0.2671, 0.0473, 0.7499], ["O", 0.5306, 0.3063, 0.0895], ["Y", 0.1602, 0.4541, 0.0009], ["O", 0.8841, 0.6608, 0.8168], ["O", 0.4082, 0.4854, 0.232], ["O", 0.7601, 0.3004, 0.9665], ["O", 0.8407, 0.7966, 0.5446], ["O", 0.9854, 0.1485, 0.825], ["O", 0.9367, 0.4234, 0.7536], ["Zr", 0.3369, 0.6811, 0.8439], ["O", 0.1825, 0.3549, 0.835], ["O", 0.8888, 0.034, 0.3587], ["O", 0.9218, 0.2916, 0.4953], ["Y", 0.3311, 0.3807, 0.5347], ["Zr", 0.241, 0.4124, 0.2663], ["Y", 0.6335, 0.7542, 0.8713], ["O", 0.262, 0.7697, 0.706], ["O", 0.6887, 0.6612, 0.6756], ["O", 0.3193, 0.7301, 0.3481], ["O", 0.6912, 0.5918, 0.0037], ["Zr", 0.7455, 0.4779, 0.3783]]}, "structure_after_r2scan": {"lattice_angstrom": [[11.236, 0.071, -0.043], [0.071, 11.155, 0.187], [-0.043, 0.187, 11.495]], "sites_fractional": [["O", 0.316, 0.5206, 0.6642], ["Y", 0.6367, 0.824, 0.5465], ["Y", 0.7013, 0.6838, 0.1787], ["Y", 0.8486, 0.4914, 0.9321], ["O", 0.3207, 0.9538, 0.4849], ["O", 0.4772, 0.6964, 0.5396], ["Zr", 0.142, 0.4835, 0.721], ["Y", 0.5173, 0.5013, 0.0565], ["Y", 0.9308, 0.8466, 0.3917], ["Zr", 0.866, 0.6451, 0.6477], ["O", 0.2266, 0.5113, 0.4281], ["O", 0.6925, 0.2915, 0.3789], ["Y", 0.5353, 0.923, 0.1852], ["Y", 0.3057, 0.7085, 0.1437], ["O", 0.1556, 0.6038, 0.8495], ["O", 0.6453, 0.8932, 0.3497], ["O", 0.6547, 0.3591, 0.6748], ["O", 0.5785, 0.0441, 0.5255], ["Y", 0.8528, 0.9961, 0.7791], ["O", 0.4922, 0.1098, 0.3019], ["Y", 0.0352, 0.1588, 0.404], ["Y", 0.0034, 0.6524, 0.1882], ["O", 0.9862, 0.3665, 0.0085], ["O", 0.1066, 0.8163, 0.2266], ["O", 0.8617, 0.7868, 0.2242], ["Zr", 0.8304, 0.3273, 0.646], ["O", 0.6844, 0.9015, 0.7393], ["O", 0.9733, 0.0906, 0.1022], ["O", 0.6725, 0.8431, 0.0557], ["Y", 0.1657, 0.926, 0.6385], ["O", 0.6439, 0.4882, 0.2293], ["O", 0.5362, 0.1452, 0.8566], ["Zr", 0.0355, 0.7494, 0.8882], ["O", 0.3414, 0.5777, 0.0029], ["O", 0.6828, 0.6409, 0.3871], ["O", 0.2518, 0.3249, 0.1214], ["Y", 0.5941, 0.1664, 0.6824], ["O", 0.1462, 0.3488, 0.6029], ["O", 0.5063, 0.4516, 0.4702], ["O", 0.9071, 0.5313, 0.3127], ["Zr", 0.4166, 0.0987, 0.4629], ["Y", 0.2685, 0.6788, 0.5314], ["O", 0.9855, 0.6086, 0.0139], ["O", 0.0937, 0.3316, 0.3321], ["O", 0.4991, 0.6053, 0.8277], ["Y", 0.3274, 0.1454, 0.1572], ["O", 0.7885, 0.1513, 0.6716], ["O", 0.1709, 0.5577, 0.1774], ["Y", 0.1464, 0.1915, 0.7378], ["O", 0.7795, 0.0711, 0.9448], ["O", 0.4804, 0.0641, 0.0603], ["Zr", 0.9174, 0.2064, 0.9782], ["O", 0.181, 0.0655, 0.2832], ["O", 0.0919, 0.0969, 0.5738], ["O", 0.0495, 0.5987, 0.6002], ["O", 0.0125, 0.8678, 0.7494], ["O", 0.2018, 0.7948, 0.9751], ["O", 0.4465, 0.8248, 0.8979], ["Y", 0.7007, 0.0865, 0.3616], ["O", 0.6923, 0.085, 0.1669], ["O", 0.2415, 0.0843, 0.0018], ["O", 0.3302, 0.9119, 0.1812], ["O", 0.1166, 0.8284, 0.4682], ["O", 0.9639, 0.8724, 0.9891], ["Y", 0.1231, 0.9579, 0.076], ["Y", 0.5451, 0.537, 0.6525], ["Y", 0.387, 0.0148, 0.8966], ["Zr", 0.2314, 0.8953, 0.3369], ["O", 0.3446, 0.2725, 0.3678], ["Y", 0.8263, 0.9534, 0.1044], ["Zr", 0.6252, 0.1733, 0.011], ["O", 0.506, 0.7111, 0.1768], ["Y", 0.4904, 0.6192, 0.3595], ["O", 0.4145, 0.2071, 0.5992], ["Y", 0.0288, 0.4541, 0.4612], ["O", 0.8231, 0.4999, 0.5456], ["Y", 0.5261, 0.3284, 0.2878], ["O", 0.2649, 0.0415, 0.752], ["O", 0.5263, 0.3052, 0.093], ["Y", 0.1598, 0.4559, 0.0019], ["O", 0.8774, 0.6698, 0.8198], ["O", 0.4078, 0.4886, 0.2334], ["O", 0.7562, 0.3069, 0.9686], ["O", 0.8383, 0.792, 0.5457], ["O", 0.9843, 0.1477, 0.8305], ["O", 0.9269, 0.4312, 0.754], ["Zr", 0.3384, 0.6906, 0.8505], ["O", 0.1824, 0.3554, 0.8393], ["O", 0.8905, 0.0303, 0.3663], ["O", 0.9178, 0.2958, 0.4968], ["Y", 0.3338, 0.374, 0.534], ["Zr", 0.2403, 0.4128, 0.27], ["Y", 0.6351, 0.7549, 0.8702], ["O", 0.2694, 0.766, 0.701], ["O", 0.6859, 0.6608, 0.6783], ["O", 0.3214, 0.7317, 0.346], ["O", 0.6899, 0.5928, 0.0036], ["Zr", 0.7508, 0.4713, 0.3792]]}, "run_times": ["r²SCAN and HSE06 on the channel's crystal in our DFT code (4 atoms): 11 s on 16 vCPUs (Intel Xeon).", "melt, quench and vibrations of the glass with PET-MAD, 6 runs (98 atoms): 1,967 to 2,085 s each on 4 vCPUs (AMD EPYC).", "r²SCAN relaxation of the glass in our DFT code, 6 runs (98 atoms): 103 to 769 s each on 16 vCPUs (AMD EPYC, Intel Xeon).", "levels of the glass in our DFT code, once with HSE06 and twice with dielectric-dependent PBE0, 6 runs (98 atoms): 238 to 758 s each on 16 vCPUs (AMD EPYC, Intel Xeon).", "melt and quench of the insulator on the channel with PET-MAD, 10 runs (283 atoms): 1,321 to 1,735 s each on 16 vCPUs (AMD EPYC).", "r²SCAN relaxation of the stack in our DFT code, 10 runs (373 atoms): 359 to 1,157 s each on 16 vCPUs (AMD EPYC, Intel Xeon)."]}